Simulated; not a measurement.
{"formula": "Ru3Rh2Pt", "space_group": "C2/m", "property": "Mössbauer parameters", "of": {"nucleus": "99Ru"}, "method": {"name": "r²SCAN", "program": "dft", "known_error": "In our tests its isomer shifts missed 11 measured ones by 0.06 mm/s on average, of a range of 1.9."}, "notes": ["The parameters are for atoms at rest. Velocities are for the γ ray of 89.4 keV. The coupling is eQVzz, for the excited level's tabulated quadrupole moment Q of +231 mb (Stone, IAEA, INDC(NDS)-0833, 2021). A site's number counts its element's sites in the structure's order.", "The isomer shift is against Ru metal, from the density at the nucleus by a straight line that is fitted to the measured shifts of 11 sites. Four of those are complex ions, which we calculated in salts of our own choice. We haven't compared this nucleus's calculated couplings with measured ones.", "Spin–orbit coupling is left out, which can move the gradients at and beside Pt. In our tests it moved some heavy elements' by next to nothing, and Bi's in Bi₂Se₃ by over half."], "values": {"sites": {"Ru1": {"isomer_shift_mm_per_s": -0.01, "quadrupole_coupling_mm_per_s": -0.08, "Vzz_1e21_V_per_m2": -0.97, "asymmetry": 0.07, "Vzz_axis": "at 45° to its shortest bond (to Ru)"}, "Ru2": {"isomer_shift_mm_per_s": -0.05, "quadrupole_coupling_mm_per_s": -0.09, "Vzz_1e21_V_per_m2": -1.1, "asymmetry": 0.44, "Vzz_axis": "at 46° to its shortest bond (to Ru)"}, "Ru3": {"isomer_shift_mm_per_s": 0.0, "quadrupole_coupling_mm_per_s": -0.07, "Vzz_1e21_V_per_m2": -0.88, "asymmetry": 0.5, "Vzz_axis": "at 40° to its shortest bond (to Ru)"}}, "mean_isomer_shift_mm_per_s": -0.02}, "structure": {"cell": {"a": 11.417, "b": 3.803, "c": 8.553, "beta": 116.4}, "sites": [["Ru", "4i", 0.0419, 0, 0.3799], ["Ru", "4i", 0.2891, 0, 0.6185], ["Ru", "4i", 0.3778, 0, 0.38], ["Rh", "4i", 0.2052, 0, 0.8689], ["Rh", "4i", 0.459, 0, 0.1322], ["Pt", "4i", 0.1272, 0, 0.1289]], "relaxed_in": "r²SCAN", "starting_structure": "a calculated one from the Alexandria database"}, "ground_state": {"method": "r²SCAN", "program": "dft", "energy_above_hull_meV_per_atom": 26, "magnetic_order": "none"}, "notes_on_the_results": {"notes": ["At Ru2, a coarser mesh of k-points changes the quadrupole coupling by 0.01 mm/s.", "At Ru3, a coarser mesh of k-points changes the quadrupole coupling by 0.01 mm/s.", "By Löwdin's projections, Ru1's d orbitals hold 7.15 electrons, and dxy + dx²−y² − (dxz + dyz)/2 − dz² is 0.00, with z along the axis of Vzz; Ru2's d orbitals hold 7.17 electrons, and dxy + dx²−y² − (dxz + dyz)/2 − dz² is +0.01, with z along the axis of Vzz; Ru3's d orbitals hold 7.15 electrons, and dxy + dx²−y² − (dxz + dyz)/2 − dz² is +0.01, with z along the axis of Vzz. These counts move charge from anions to cations, so they compare only between sites with like neighbours, and to about 0.03 electron. A positive imbalance makes Vzz more positive, but uneven p orbitals, which aren't counted, often outweigh it."]}, "run_times": {"this_property": ["r²SCAN single point with electric field gradients, 2 runs (12 atoms): 23 s (525 k-points) and 32 s (1,152 k-points) on 16 vCPUs.", "r²SCAN single point (12 atoms, 525 k-points): 24 s on 16 vCPUs (AMD EPYC).", "Together these used 21 vCPU-minutes."]}}